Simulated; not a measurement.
{"formula": "Sr2Pt4Sb3As", "space_group": "P-4m2", "property": "plasma frequency and Fermi velocity", "method": {"name": "r²SCAN", "program": "The DFT code and BoltzTraP2 26.3.1", "known_error": "In our tests on 28 metals, its plasma frequencies missed the measured ones by 13% in the median and were mostly too high, most of all in the magnets Fe and FeSn, at 1.7 and 2.6 times the measured."}, "notes": ["BoltzTraP2 interpolated the bands from 228 irreducible k-points. The sums over the Fermi surface are at 300 K, without spin–orbit coupling. The plasma frequency is Drude's, unscreened. All electrons are taken to have one mean free path λ, which isn't calculated. Correlations that make electrons heavier are left out."], "values": {"plasma_frequency_eV": 4.08, "rms_fermi_velocity_1e5_m_per_s": 5.62, "resistivity_times_mean_free_path_1e-16_ohm_m2": 19.4, "lowest_plasma_frequency_eV": 2.85, "highest_plasma_frequency_eV": 4.57, "resistivity_times_mean_free_path_along_best_axis_1e-16_ohm_m2": 15.2, "resistivity_times_mean_free_path_along_worst_axis_1e-16_ohm_m2": 42.6}, "structure": {"cell": {"a": 4.656, "c": 10.427}, "sites": [["Sr", "2g", 0, 0.5, 0.2499], ["Pt", "1a", 0, 0, 0], ["Pt", "1b", 0.5, 0.5, 0], ["Pt", "2g", 0, 0.5, 0.6172], ["Sb", "1c", 0.5, 0.5, 0.5], ["Sb", "2g", 0, 0.5, 0.8699], ["As", "1d", 0, 0, 0.5]], "relaxed_in": "r²SCAN", "starting_structure": "a calculated one from the Alexandria database"}, "ground_state": {"method": "r²SCAN", "program": "dft", "energy_above_hull_meV_per_atom": 26, "magnetic_order": "none"}, "notes_on_the_results": {"notes": ["The plasma frequency is 4.57 eV in the ab plane and 2.85 along c, with a root mean square of 4.08. On their own k-mesh, these sums have 0.46 states per eV and atom at the Fermi level.", "The resistivity times λ is 15.2 × 10⁻¹⁶ Ω m² in the ab plane and 42.6 along c, with a harmonic mean of 19.4."]}, "run_times": {"this_property": ["r²SCAN single point with band energies (10 atoms, 196 k-points, bands at 40 k-points): 33 s on 4 vCPUs (AMD EPYC).", "r²SCAN single point with band energies, 4 runs (10 atoms, 196 k-points): from 16 s (bands at 105 k-points) to 33 s (bands at 320 k-points) on 16 vCPUs (AMD EPYC), summing to 97 s.", "BoltzTraP2, band interpolation and Boltzmann transport, 3 runs (10 atoms, 5 bands): from 6 s (40 irreducible k-points) to 10 s (228 irreducible k-points) on 4 vCPUs (AMD EPYC), summing to 25 s.", "Together these used 30 vCPU-minutes."]}}